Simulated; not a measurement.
{"formula": "Cs3KAu3", "space_group": "C2/m", "property": "orbital make-up of the electronic states", "method": {"name": "r²SCAN, with Löwdin's projections of the states", "program": "our DFT code", "known_error": "In our tests on 61 crystals, our DFT code and VASP agreed within 0.05 eV on a centre and 1 point on a share nine times in ten, but another choice of orbitals often changes a share by 10 to 60% of itself, and typically moves a centre by 0.1 eV, or by 0.3 for an early metal's d and 0.7 for a metal's p."}, "notes": ["Our DFT code projects the states on free atoms' orbitals, made orthogonal by Löwdin's method, and our own script averages over energy, so counts and shares are approximate.", "A shell's centre is the mean energy of the middle 80% of its filled states, over all its element's atoms, and its marks are the means around their 10% and 90% points. Its count includes its share of the bonds, so a formally empty shell has one too.", "Energies are from the Fermi level, and states are counted down to −12 eV, or −17 for Cs 5p and K 3p. A shell may have gaps between its marks, so its centre is a mean and needn't be a level. Weight in a distant band can pull a mark far out, and the centre too.", "Densities of states are of both spins, and are converged to about 5%, except beside narrow peaks and in dips. Those at the Fermi level are averaged over about 0.1 eV, so beside a steep edge they take in its tail.", "The empty d shells of Cs and K aren't projected on, though those of Ca, Sr and Ba are. So the other atoms' figures take in part of that weight, and can read up to about a fifth higher than they would beside one of those three.", "These states are calculated without spin–orbit coupling, which would split Au 5d and Cs 5p."], "caution": "Some of these results are doubtful; see the notes after them.", "values": {"filled_shells": {"Cs 5p": {"electrons_per_atom": 6.0, "centre_eV": -10.6, "lower_mark_eV": -10.9, "upper_mark_eV": -10.3}, "K 3p": {"electrons_per_atom": 6.0, "centre_eV": -15.96, "lower_mark_eV": -16.0, "upper_mark_eV": -15.9}, "Au 5d": {"electrons_per_atom": 9.9, "centre_eV": -3.99, "lower_mark_eV": -4.6, "upper_mark_eV": -3.5}}, "states_at_the_fermi_level_per_eV_per_atom": 0.28, "mean_states_per_eV_per_atom_in_ranges_from_the_fermi_level": {"−1.5 to 0 eV": 0.095, "−0.3 to 0 eV": 0.24, "0 to 0.3 eV": 0.48, "0 to 1.5 eV": 0.72}, "shares_at_the_fermi_level_percent": {"Au 5d": 1, "the rest": 99}, "states_at_the_fermi_level_per_eV_per_atom_of_its_element": {"Au 5d": 0.007}}, "structure": {"cell": {"a": 11.985, "b": 13.043, "c": 8.33, "beta": 89.86}, "sites": [["Cs", "4g", 0, 0.1734, 0], ["Cs", "4h", 0, 0.2487, 0.5], ["Cs", "4i", 0.3018, 0, 0.8954], ["K", "4i", 0.2366, 0, 0.3835], ["Au", "4i", 0.0375, 0, 0.6667], ["Au", "8j", 0.2418, 0.278, 0.8263]], "relaxed_in": "r²SCAN", "starting_structure": "a calculated one from the Alexandria database"}, "ground_state": {"method": "r²SCAN", "program": "our DFT code", "energy_above_hull_meV_per_atom": 46, "magnetic_order": "none"}, "notes_on_the_results": {"notes": ["Within 1.5 eV of the Fermi level the density of states, per eV and atom and averaged over about 0.1 eV, is highest (1.14) at +1.35 eV. Unaveraged, it is under 0.002, as in a gap or a very light band, from about −1.83 to −0.68 eV.", "The rest of the states lies in shells that aren't named, such as most elements' outer s, or in no orbital, as between the atoms. At the Fermi level it is so large that the named shells are a poor description. Most metals' empty p shells aren't projected on, so their neighbours' counts and shares take in part of that weight."]}, "run_times": {"this_property": ["Our DFT code, r²SCAN single point with density of states (14 atoms, 80 k-points, 8×8×8 k-mesh for the density of states): 56 s on 16 vCPUs (AMD EPYC)."]}}